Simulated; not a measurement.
{"formula": "Sc3Ni6Ge2", "space_group": "Im-3m", "property": "plasma frequency and Fermi velocity", "method": {"name": "r²SCAN", "program": "The DFT code and BoltzTraP2 26.3.1", "known_error": "In our tests on 28 metals, its plasma frequencies missed the measured ones by 13% in the median and were mostly too high, most of all in the magnets Fe and FeSn, at 1.7 and 2.6 times the measured."}, "notes": ["BoltzTraP2 interpolated the bands from 195 irreducible k-points. The sums over the Fermi surface are at 300 K, without spin–orbit coupling. The plasma frequency is Drude's, unscreened. All electrons are taken to have one mean free path λ, which isn't calculated. Correlations that make electrons heavier are left out."], "values": {"plasma_frequency_eV": 1.68, "rms_fermi_velocity_1e5_m_per_s": 1.76, "resistivity_times_mean_free_path_1e-16_ohm_m2": 32.1}, "structure": {"cell": {"a": 8.507}, "sites": [["Sc", "12e", 0.285, 0, 0], ["Ni", "24h", 0, 0.3394, 0.3394], ["Ge", "8c", 0.25, 0.25, 0.25]], "relaxed_in": "r²SCAN", "starting_structure": "a calculated one from the Alexandria database"}, "ground_state": {"method": "r²SCAN", "program": "dft", "energy_above_hull_meV_per_atom": 20, "magnetic_order": "none"}, "notes_on_the_results": {"notes": ["On their own k-mesh, these sums have 0.49 states per eV and atom at the Fermi level."]}, "run_times": {"this_property": ["r²SCAN single point with band energies, 6 runs (22 atoms, 6×6×6 k-mesh): from 36 s (bands at 84 k-points) to 5.2 min (bands at 320 k-points) on 4 vCPUs, summing to 11 min.", "r²SCAN single point with band energies (22 atoms, 6×6×6 k-mesh, bands at 320 k-points): 4 s on one H100 GPU.", "BoltzTraP2, band interpolation and Boltzmann transport, 4 runs (22 atoms, 14 bands): from 4 s (20 irreducible k-points) to 5 s (195 irreducible k-points) on 4 vCPUs (Intel Xeon), summing to 19 s.", "Together these used 45 vCPU-minutes and 4 s of an H100."]}}